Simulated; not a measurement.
{"formula": "NiPS4", "space_group": "P-1", "property": "magnetic ground state among collinear orders", "method": {"name": "r²SCAN+rVV10", "program": "dft", "known_error": "On insulators without a U in our tests, it told rightly whether a magnet has a net moment or is an antiferromagnet in 124 of 135, missed measured ordered moments by 0.4 μB on average, and gave an order to 9 of 22 that really have none. Its competing phases and elements may have used one too. Put on one zero, their energies agreed within 0.13 meV per atom in nine of ten, but about one magnetic run in fifty ended in another state."}, "notes": ["The moments are spins alone, and a site's is that within a sphere whose radius is about 0.4 of its atom's shortest bond.", "A label such as Ni1 counts that element's sites, in the structure's order.", "r²SCAN's large moments can open a gap in a chalcogenide or pnictide of Fe, Co or Ni that is really a metal, as FeSe is, though a real gap may also be over twice as wide."], "caution": "Some of these results are doubtful; see the notes after them.", "structure": {"cell": {"a": 5.704, "b": 6.808, "c": 7.842, "alpha": 77.55, "beta": 84.3, "gamma": 77.12}, "sites": [["Ni", "1a", 0, 0, 0], ["Ni", "1h", 0.5, 0.5, 0.5], ["P", "2i", 0.2427, 0.7603, 0.7414], ["S", "2i", 0.0698, 0.2481, 0.1064], ["S", "2i", 0.2142, 0.782, 0.482], ["S", "2i", 0.3251, 1.0005, 0.8202], ["S", "2i", 0.4974, 0.4905, 0.7782]], "relaxed_in": "r²SCAN+rVV10", "starting_structure": "a calculated one from the Alexandria database"}, "values": {"magnetic_order": "antiferromagnetic", "kind_of_order_is_decided_in_this_method": true, "net_moment_μB_per_formula_unit": 0.0, "site_moments_μB": {"Ni1": [0.64, -0.64], "Ni2": [0.69, -0.69], "S1": [0.06, -0.06], "S4": [0.06, -0.06]}, "list_of_orders": [{"order": "the ground state's order (spins opposed in all of the Ni1–Ni2 pairs at 5.22 Å, none at 5.57 Å, all of the Ni1–Ni1 pairs at 5.68 Å and all of the Ni1–Ni2 pairs at 5.86 Å)", "energy_meV_per_magnetic_atom": -7.2}, {"order": "spins opposed in none of the Ni1–Ni2 pairs at 5.22 Å, none at 5.57 Å, none of the Ni1–Ni1 pairs at 5.68 Å and all of the Ni1–Ni2 pairs at 5.86 Å", "energy_meV_per_magnetic_atom": -5.6}, {"order": "spins opposed in all of the Ni1–Ni2 pairs at 5.22 Å, all at 5.57 Å, none of the Ni1–Ni1 pairs at 5.68 Å and none of the Ni1–Ni2 pairs at 5.86 Å", "energy_meV_per_magnetic_atom": -5.6}, {"order": "parallel spins", "energy_meV_per_magnetic_atom": 0}]}, "ground_state": {"method": "r²SCAN+rVV10", "program": "dft", "energy_above_hull_meV_per_atom": 115}, "notes_on_the_results": {"notes": ["By their coarse meshes of k-points, the list's energies can be several meV off.", "Spins are opposed in all of the Ni1–Ni2 pairs at 5.22 Å and in none at 5.61 Å. The spins form alternating (1 −1 0) layers, 3.8 Å apart.", "This is the lowest state found from 18 collinear starts. The list's distances and energies, per Ni, are from rougher runs with fewer k-points, on the structure relaxed from parallel spins. With the two compared states relaxed and with the full k-points, this state lies 7.9 meV per Ni below parallel spins. The list leaves out further states, from −5.1 up. In the list, the state at 0 is a metal."]}}